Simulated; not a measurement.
{"formula": "Sr2Ca", "space_group": "Cmcm", "property": "orbital make-up of the electronic states", "method": {"name": "r²SCAN, with Löwdin's projections of the states", "program": "our DFT code", "known_error": "In our tests on 61 crystals, our DFT code and VASP agreed within 0.05 eV on a centre and 1 point on a share nine times in ten, but another choice of orbitals often changes a share by 10 to 60% of itself, and typically moves a centre by 0.1 eV, or by 0.3 for an early metal's d and 0.7 for a metal's p."}, "notes": ["Our DFT code projects the states on free atoms' orbitals, made orthogonal by Löwdin's method, and our own script averages over energy, so counts and shares are approximate."], "caution": "The crystal's structure or ground state is in some doubt; see the notes after the results.", "structure": {"cell": {"a": 4.187, "b": 21.771, "c": 6.807}, "sites": [["Sr", "4c", 0, 0.0572, 0.25], ["Sr", "4c", 0, 0.3845, 0.25], ["Ca", "4c", 0, 0.7232, 0.25]], "relaxed_in": "r²SCAN", "starting_structure": "a calculated one from the Alexandria database"}, "values": {"shares_at_the_fermi_level_percent": null}, "ground_state": {"method": "r²SCAN", "program": "our DFT code", "energy_above_hull_meV_per_atom": 0, "magnetic_order": "ferrimagnetic"}, "notes_on_the_results": {"notes": ["This analysis names no shell of its elements.", "A run for this analysis departs from the ground state's: the energy differs by over 25 meV per atom. So one of the two isn't converged, or they are in different states. For that reason its figures, which follow, don't count as the crystal's values. States at the Fermi level, per eV and per atom of each element: Sr 4d 0.406 and Ca 3d 0.235. So the states there are 61% Sr 4d, 18% Ca 3d and 21% in other orbitals. The d shells of Sr and Ca are wide enough to take in part of their neighbours' states, so their shares can be too high. All the states, of both spins, per eV and atom: 0.444 at the Fermi level. Below it they average 0.889 over 0.3 eV and 0.820 over 1.5 eV, and above it 1.692 and 1.529. Averaged over about 0.1 eV, the curve that gives those means has 1.038 at its own Fermi level, so the figures at the Fermi level depend much on how the states are smeared and sampled. Within 1.5 eV of the Fermi level, and averaged over about 0.1 eV, that density is highest (2.47) at +0.35 eV, and stays above half of that from +0.08 to +0.72 eV. It is lowest (0.59) at the lower end of that range.", "The remaining notes are on the crystal's structure and ground state.", "DFT often gives a metal weak moments that the real one lacks, so this one's may not be real."]}, "run_times": {"this_property": ["Our DFT code, r²SCAN single point with density of states, 4 runs (6 atoms, 2,560-point k-mesh for the density of states, spin-polarised): from 2.1 min (405 k-points) to 7.0 min (1,352 k-points) on 16 vCPUs (Intel Xeon), summing to 19 min."]}}